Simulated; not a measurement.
{"formula": "CaLaNi2", "space_group": "Amm2", "property": "electric field gradients and quadrupole couplings", "method": {"name": "r²SCAN", "program": "our DFT code", "known_error": "In our tests on 74 crystals, 83 quadrupole couplings of various elements lay typically 10% from the measured ones, and within 25% four times in five, though small ones can be far off."}, "notes": ["The gradients are for atoms at rest. Vzz is the tensor's principal value of largest size. A coupling is the size of eQVzz/h, for the isotope's tabulated quadrupole moment Q (Stone, IAEA, INDC(NDS)-0833, 2021). A site's number counts its element's sites in the structure's order."], "caution": "Some of these results are doubtful; see the notes after them.", "structure": {"cell": {"a": 4.117, "b": 4.014, "c": 10.804}, "sites": [["Ca", "2a", 0, 0, 0], ["La", "2b", 0.5, 0, 0.2775], ["Ni", "2a", 0, 0, 0.7031], ["Ni", "2b", 0.5, 0, 0.5854]], "relaxed_in": "r²SCAN", "starting_structure": "a calculated one, made by putting other elements into a structure from the Materials Project or the Crystallography Open Database and relaxing it with the learned potential PET-OMat"}, "values": {"sites": {"Ca": {"Vzz_1e21_V_per_m2": -0.64, "asymmetry": 0.71, "isotope": "43Ca", "quadrupole_coupling_size_MHz": 0.635, "highest_NQR_line_MHz": 0.129}, "La": {"Vzz_1e21_V_per_m2": -4.14, "asymmetry": 0.44, "Vzz_axis": "along b", "isotope": "139La", "quadrupole_coupling_size_MHz": 20.6, "highest_NQR_line_MHz": 4.33}, "Ni1": {"Vzz_1e21_V_per_m2": 3.37, "asymmetry": 0.44, "isotope": "61Ni", "quadrupole_coupling_size_MHz": 13.2, "highest_NQR_line_MHz": 6.82}, "Ni2": {"Vzz_1e21_V_per_m2": -2.74, "asymmetry": 0.49, "isotope": "61Ni", "quadrupole_coupling_size_MHz": 10.7, "highest_NQR_line_MHz": 5.57}}}, "ground_state": {"method": "r²SCAN", "program": "our DFT code", "energy_above_hull_meV_per_atom": 40, "magnetic_order": "none"}, "notes_on_the_results": {"notes": ["The gradient at Ni1 and Ni2 is less sure than the known error says. In our repeats of gradients over 0.3 × 10²¹ V/m² that passed our other checks, our DFT code's and VASP's sizes differed by over a quarter at 17 of 48 sites of Ni and 12 of 44 of Ir, against 4% of all others.", "At Ca, Ni1 and Ni2, a coarser mesh of k-points may change the gradient by up to a quarter, or by 0.04 × 10²¹ V/m² where it is small."]}, "run_times": {"this_property": ["Our DFT code, r²SCAN single point with electric field gradients, 2 runs (4 atoms): 24 s (4,500 k-points) and 52 s (11,760 k-points) on 16 vCPUs (AMD EPYC)."]}}